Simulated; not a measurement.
{"formula": "La2OSe2", "space_group": "Ibam", "property": "band gap", "method": {"name": "HSE06, without phonons or spin–orbit coupling, but for the values that name the coupling", "program": "dft", "known_error": "In our tests on 150 semiconductors to which it gave 1 to 4 eV, HSE06 missed the measured gap by 0.3 eV on average, and was up to about 1 eV too narrow in ionic ones."}, "notes": ["The change that spin–orbit coupling makes to the gap is from HSE06 made self-consistent with it.", "In our tests on 16 gaps under 4 eV, HSE06 with the coupling was 0.2 eV narrower than measured on average, and it can be 1 eV narrower in an ionic crystal.", "Coordinates of k are in the reciprocal axes of the conventional cell."], "caution": "The crystal's structure or ground state is in some doubt; see the notes after the results.", "structure": {"cell": {"a": 6.611, "b": 12.179, "c": 6.087}, "sites": [["La", "8j", 0.2017, 0.1052, 0], ["O", "4a", 0, 0, 0.25], ["Se", "8j", 0.1684, 0.3542, 0]], "relaxed_in": "r²SCAN", "starting_structure": "a calculated one from the Alexandria database"}, "values": {"band_gap_eV": 1.51, "gap_type": "indirect", "valence_top_at": "Γ", "conduction_bottom_at": "zone-boundary point k = (0, 1, 0)", "least_direct_gap_eV": 1.82, "least_direct_gap_at": "zone-boundary point k = (0, 1, 0)", "band_gap_with_spin_orbit_eV": 1.39, "least_direct_gap_with_spin_orbit_eV": 1.78}, "ground_state": {"method": "r²SCAN", "program": "dft", "energy_above_hull_meV_per_atom": 6, "band_gap_eV": 1.16, "magnetic_order": "none"}, "notes_on_the_results": {"notes": ["The remaining notes are on the crystal's structure and ground state.", "The crystal lies 6 meV per atom above another structure of this formula, one from the Materials Project in space group P2_1/c."]}, "run_times": {"this_property": ["HSE06 single point with band energies, 2 runs (10 atoms): 18 s (32 k-points, bands at 2 k-points) and 25 s (75 k-points, bands at 3 k-points) on 16 vCPUs (AMD EPYC).", "r²SCAN+SOC single point with band energies (10 atoms, 32 k-points, with a search for the band edges over many further k-points): 14 s on 16 vCPUs (AMD EPYC).", "HSE06+SOC single point (10 atoms, 32 k-points): 78 s on 16 vCPUs (AMD EPYC).", "Together these used 36 vCPU-minutes."]}}